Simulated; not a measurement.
{"formula": "CaAl2Si2", "space_group": "P-3m1", "property": "Seebeck coefficient against doping and temperature", "of": {"carriers": "holes"}, "method": {"name": "Boltzmann equation at a constant relaxation time, on HSE06's bands with spin–orbit coupling, as our own script fitted them to its levels and r²SCAN's", "program": "The DFT code and BoltzTraP2 26.3.1", "known_error": "In our tests on five undoped semimetals at 300 K, it had the wrong sign in two, and missed the measured coefficients by 8 to 79 μV/K, while it gave another, Fe₂VAl, a false gap of about 1 eV. In later tests with the DFT code on ScAs and WSi₂, whose bands overlap by over 1 eV, it had the right signs, and missed their small coefficients by up to 7 μV/K. Our only test on a doped crystal whose bands overlap by over 0.1 eV in r²SCAN was Cu₃SbSe₄, which is really a semiconductor, and there it missed measured coefficients by up to 370 μV/K."}, "notes": ["BoltzTraP2 interpolated the bands from 716 k-points that symmetry leaves distinct, and misses further points near the edges by about 2 meV.", "Each mass is that of one parabolic band with as many holes and the same conductivity or Seebeck coefficient. Those are of the holes alone, and count the undoped crystal's own among them.", "The values without an axis are for grains of all orientations side by side.", "While one sign of carrier conducts, the coefficient depends on how the relaxation time changes with energy, and not on its length. The second set of values has scattering in proportion to the density of states, which in doped crystals missed measurements by more, nearly always falling short, and sometimes had the wrong sign. Among undoped semimetals it had the measured sign in CoSi, NbP, NbAs, TaAs and ScAs, but on r²SCAN's bands not in Fe₂VAl.", "Doping only moves the Fermi level in the static crystal's bands, which is crude at 10²¹ per cm³. Phonon drag and polarons are left out, and whether the crystal can be so doped or so heated isn't calculated."], "caution": "Some of these results are doubtful; see the notes after them.", "values": {"net_doping_per_cm3": [1e+18, 1e+19, 1e+20, 1e+21], "seebeck_coefficient_microvolt_per_K": {"300 K": [-41, -38, 3, 26], "600 K": [-49, -46, -2, 52], "900 K": [-51, -48, -14, 73]}, "seebeck_coefficient_with_scattering_by_density_of_states_microvolt_per_K": {"300 K": [-21, -18, 9, 10], "600 K": [-35, -33, -7, 21], "900 K": [-42, -40, -21, 29]}, "seebeck_coefficient_by_axis_microvolt_per_K": {"a": {"300 K": [-53, -51, -14, 27], "600 K": [-72, -69, -32, 53], "900 K": [-79, -77, -48, 73]}, "c": {"300 K": [33, 37, 70, 25], "600 K": [77, 80, 109, 50], "900 K": [91, 94, 114, 72]}}, "conductivity_over_relaxation_time_1e18_per_ohm_m_s": {"300 K": [15, 14, 13, 64], "600 K": [20, 20, 19, 63], "900 K": [28, 28, 27, 62]}, "conductivity_over_relaxation_time_by_axis_1e18_per_ohm_m_s": {"a": {"300 K": [19, 19, 15, 61], "600 K": [26, 25, 22, 60], "900 K": [35, 34, 31, 60]}, "c": {"300 K": [6.0, 6.1, 8.1, 71], "600 K": [9.3, 9.5, 12, 68], "900 K": [14, 14, 17, 65]}}, "undoped_seebeck_coefficient_microvolt_per_K": {"300 K": -41, "600 K": -50, "900 K": -51}, "undoped_seebeck_coefficient_with_scattering_by_density_of_states_microvolt_per_K": {"300 K": -21, "600 K": -36, "900 K": -42}, "undoped_seebeck_coefficient_by_axis_microvolt_per_K": {"a": {"300 K": -53, "600 K": -72, "900 K": -79}, "c": {"300 K": 32, "600 K": 76, "900 K": 91}}, "undoped_conductivity_over_relaxation_time_1e18_per_ohm_m_s": {"300 K": 15, "600 K": 20, "900 K": 28}, "undoped_conductivity_over_relaxation_time_by_axis_1e18_per_ohm_m_s": {"a": {"300 K": 19, "600 K": 26, "900 K": 35}, "c": {"300 K": 6.0, "600 K": 9.3, "900 K": 14}}, "undoped_carriers_of_each_sign_per_cm3": {"300 K": 7.2e+19, "600 K": 1e+20, "900 K": 1.5e+20}, "fermi_level_below_the_valence_band_top_eV": {"300 K": [0.13, 0.13, 0.17, 0.46], "600 K": [0.13, 0.13, 0.17, 0.45], "900 K": [0.13, 0.14, 0.17, 0.44]}, "conductivity_mass_in_electron_masses": {"300 K": [0.33, 0.33, 0.35, 0.44], "600 K": [0.37, 0.37, 0.38, 0.45], "900 K": [0.39, 0.4, 0.4, 0.46]}, "seebeck_mass_in_electron_masses": {"300 K": [0.54, 0.54, 0.59, 0.86], "600 K": [0.68, 0.68, 0.74, 0.88], "900 K": [0.78, 0.78, 0.81, 0.89]}, "highest_power_factor_over_relaxation_time_1e10_W_per_m_K2_s": {"300 K": 7.7, "600 K": 20, "900 K": 32}, "doping_at_that_power_factor_per_cm3": {"300 K": 4e+20, "600 K": 6e+20, "900 K": 1e+21}, "seebeck_coefficient_at_that_power_factor_microvolt_per_K": {"300 K": 53, "600 K": 69, "900 K": 74}, "overlap_of_these_bands_eV": 0.18}, "structure": {"cell": {"a": 4.139, "c": 7.103}, "sites": [["Ca", "1a", 0, 0, 0], ["Al", "2d", "1/3", "2/3", 0.3713], ["Si", "2d", "1/3", "2/3", 0.7346]], "relaxed_in": "r²SCAN", "starting_structure": "a measured one from the Crystallography Open Database"}, "ground_state": {"method": "r²SCAN", "program": "dft", "energy_above_hull_meV_per_atom": 0, "magnetic_order": "none"}, "notes_on_the_results": {"notes": ["The bands are r²SCAN's, corrected by a fit to HSE06's own levels at 60 k-points. Near the edges the fit misses a point that is left out of it by about 5 meV, on average.", "The bands have an overlap of 0.18 eV, against an overlap of 0.33 eV in r²SCAN with spin–orbit coupling. A narrow gap or an overlap can change much with the method, and these results with it.", "Within 0.3 eV of their top, the valence bands have maxima at Γ (one valley) and at Γ (one valley, 0.03 eV lower).", "If the real crystal has a gap, even HSE06 may leave it too narrow or closed, since the structure was relaxed without one, which can move the bonds that set it.", "The undoped crystal's own electrons and holes change the coefficient by 10 μV/K or more up to 10²⁰ per cm³ at 300 K, up to 10²⁰ at 600 K and up to 10²⁰ at 900 K, and the second set's often at heavier doping and lower temperature too. Those values, of which some even have their sign reversed, hang on the overlap, and on giving electrons and holes the same relaxation time.", "The undoped values hang on the overlap, and the coefficient above all on the assumption that electrons and holes have the same relaxation time.", "The highest power factor is sought among the dopings of 10¹⁷ to 10²¹ per cm³ that give the coefficient the carriers' own sign, and leave the Fermi level within 0.5 eV of the overlap. At 300, 600 and 900 K its coefficient is under 100 μV/K in size, so the carriers' own conduction of heat would leave a poor thermoelectric."]}, "run_times": {"this_property": ["r²SCAN+SOC single point with band energies, 7 runs (5 atoms, 576 k-points): from 8 s (bands at 58 k-points) to 18 s (bands at 260 k-points) on 16 vCPUs (AMD EPYC), summing to 85 s.", "Gaussian-process model of a hybrid's correction to the bands, 3 runs: 2 s each on 4 vCPUs (AMD EPYC), summing to 6 s.", "HSE06+SOC single point with band energies, 2 runs (5 atoms, 75 k-points, light settings): 2.1 min (bands at 20 k-points) and 3.6 min (bands at 28 k-points) on 16 vCPUs (AMD EPYC).", "BoltzTraP2, band interpolation and Boltzmann transport (5 atoms, 5 bands, 716 irreducible k-points): 39 s on 4 vCPUs (AMD EPYC).", "BoltzTraP2, band interpolation and search for valleys (5 atoms, 5 bands, 716 irreducible k-points): 38 s on 4 vCPUs (AMD EPYC).", "Together these used 2.0 vCPU-hours."]}}